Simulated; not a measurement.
{"film": "amorphous Ga–Zn oxide (Ga:Zn = 5:1)", "defect": "one added H", "series": "Added H atoms in amorphous Ga–Zn oxide (Ga:Zn = 5:1), from site to site", "method": "Plane-wave PAW DFT in our DFT code, at the one k-point (¼, ¼, ¼) and at the film's own fixed lattice. r²SCAN found the structures, with the middle of a smooth cutoff at 330 eV in the searches and then at 540 eV. HSE06, DD-PBE0 and HISS are single points at those structures, at 510 eV. DD-PBE0 has 1/ε∞ = 0.309 of exact exchange, by the film's calculated ε∞, and HISS is a double range-separated hybrid. An even number of electrons was relaxed without spin, and then tested for a lower magnetic state in r²SCAN, but in the hybrids only at saddles with a narrow gap. \"HSE06, relaxed\" is no single point, but has each structure converged again in HSE06. At each charge DFT relaxed starting structures about the site, and for a full shell that stayed there a learned potential proposed more. The lowest form at the site was taken, which needn't be the lowest in the cell. Where hops were searched, it then settled, step by step, into any lower minimum that it reaches with its electrons kept, either over less than 0.2 eV or, if that minimum is no hop away, by a way no higher than its lowest hop. Values are for the settled form unless they say otherwise. H was searched throughout one sphere, of radius 3.5 Å about an O, so its forms lie at different places. At +1 it's a hydroxyl. At −1 it was searched as H⁻ on metal, and separately as a hydroxyl beside two electrons that metals trap within 4.2 Å of the H, and a level takes the lower of those in each method unless it says otherwise. That second search mostly began by drawing two metals together as the O between them made way. It had no learned potential, hops or settling, so how fast its form arises is unknown, and charge 0 wasn't started from it. A formation energy has the Fermi level at the conduction edge, counts O from ½O₂ and H from ½H₂ at rest, and has Kumagai and Oba's correction for a charge's images. A level (q/q′) is the Fermi level at which those charges tie. Levels are counted from the same method's conduction edge in the perfect cell, with its atoms at rest, so a negative one is in the gap and a positive one in the band. That edge is at Γ, from a 2×2×2 mesh. Electrons that spread over more than a quarter of the atoms are the band's, and give no value. Atoms' shares and charges, lengths and harmonic wavenumbers are r²SCAN's. A free energy adds the ideal gas and three modes for each atom that comes or goes, and no other change in the film's vibrations or edges. To see whether the glass itself had relaxed, each full shell's form was undone, with any missing O put back in the best of up to 25 holes. A form one hop away wasn't, and may include such a gain. It's the end of one of the lowest few hops, and others may end lower. In, Ga and Zn count as bonded to O within 2.65, 2.35 and 2.5 Å, and to H within 2.45, 2.2 and 2.25. A bond to O is broken or made if it passes that by 0.15 Å on both sides. Coordinates are in Å from the O, the vacant site, the H or the middle of two H.", "film's_making": "The film is modelled by 8 cubic, periodic and stoichiometric cells of 174 atoms, with no surface and no hydrogen of their own. A learned potential cooled each from a melt, at 10 K/ps from 1,900 to 700 K, at no pressure. r²SCAN relaxed the cells to zero pressure, though a cube keeps a shear stress of about 1 GPa, and aged them: it put a vacancy (neutral, and +2) or a proton at each O, or a hydride beside each metal atom, relaxed, undid that and relaxed again, and kept any form that was over 0.04 eV lower with no O–O or metal–metal bond. A wider search can still find lower ones. A sputtered or ALD film isn't made so, and its structure may differ.", "known_errors": "At 34 sites r²SCAN's search was repeated with twice the effort and another seed. Of their 60 forms, 49 kept their energy within 0.05 eV. Seven came out lower, by up to 0.4 eV (about 30% of r²SCAN's gap), and four higher, by up to 0.75. Forms in five compositions were relaxed again in cells eight times as large, in r²SCAN at the lower cutoff and with no new search. Some bare vacancies then gave their electrons to the band, and fell by 0.4 to 1.5 eV (30% of r²SCAN's gap or more), so the small cell can hold forms that a film wouldn't. They were all three neutral ones whose filled level lay within 0.3 eV of the conduction edge, three of 13 from there to 0.7, and seven of nine at +1 within 0.6, but none of 13 deeper forms. With electrons kept at the defect, 39 levels moved by 0.05 eV (root mean square; 4% of that gap), and 81 formation energies by 0.06, but 20 others, in which more than five atoms move over 0.5 Å, by 0.18 (15%). At the same structures, 16 r²SCAN levels differed in VASP by 0.04 eV, and 40 formation energies by 0.07 (root mean squares; 3 and 5% of the gap). From each method's conduction edge, 29 levels lay on average 0.57 eV higher in r²SCAN than in the RPA with G₀W₀'s edge, and 0.40 higher in HSE06 (19 and 14% of G₀W₀'s gap). DD-PBE0's and HISS's differed from the RPA's by 2 and 5% of it (root mean squares), though their gaps are 17% wider. Those tests were made before the hydroxyl was searched at −1. With about twice the starts its energy stayed within 0.05 eV at 17 of 24 sites, fell at six, by up to 0.3 eV (about 25% of r²SCAN's gap), and rose at one, by 0.4. A site then also starts from the whole cell's other minima, which lowered about one in eight, by a median of 0.3 eV and up to 1.2. Others may be missed by as much. In cells eight times as large, 20 forms with two electrons trapped beside one H were relaxed again too. Five of the nine whose filled level lay over r²SCAN's conduction edge or within 0.3 eV of it gave them to the band, but none of 11 deeper ones. With their electrons kept, their levels moved by 0.05 eV (root mean square; 3% of r²SCAN's gap). With the hydroxyl, 13 r²SCAN levels differed in VASP by 0.02 eV (2% of the gap), and 11 lay on average 0.57 eV over the RPA's, HSE06's 0.36 over, DD-PBE0's 0.04 under and HISS's 0.06 over (19, 12, 1 and 2% of G₀W₀'s gap). The correction for images puts its whole charge at the H, which by a model of two point charges lowers its level by about 0.02 eV.", "lab_check": "We found no measured thermodynamic level or formation energy of this defect in an amorphous film, so those and their trends with composition are unchecked. r²SCAN and HSE06 make H a shallow donor in crystalline ZnO, In₂O₃ and β-Ga₂O₃, as H or muonium is observed to be, while DD-PBE0 and HISS put its (+1/−1) level 0.3 eV under β-Ga₂O₃'s conduction edge. In dense amorphous InGaZnO₄ each method makes the lowest H⁺ stabler than the lowest H⁻ up to the conduction edge, in all eight cells, and in HSE06 no neutral atom was stable at any of 58 sites, as measured carriers and muons imply. A hydroxyl beside two trapped electrons, which was searched after that check, is stabler than the cell's lowest H⁺ at the edge in one of them in DD-PBE0 and HISS, and in none in r²SCAN or HSE06. With no bar set, H⁻'s filled level there (at the 50 or so sites where it stood out from the valence band) was on average 27% shallower in HSE06 than a measured state that grows with H but may be OH's, and 3 to 6% deeper in HISS and DD-PBE0. Five of hydrogen's harmonic wavenumbers in crystalline ZnO and In₂O₃ were 5.3% from measured ones in r²SCAN (root mean square, with the stretches' anharmonicity taken out), which just misses our bar of 5%. HSE06's gap of amorphous InGaZnO₄ is 21% under measured ones, and DD-PBE0's and HISS's are 8 to 9% over.", "cell": {"atoms": "Ga60 Zn12 O102", "side_Å": 12.83, "film's_density_g/cm³": 5.2}, "site": "cell 5, site 85, an O that was chosen at random, apart from its cell's others", "cell's_gap_eV": {"r²SCAN": 2.24, "HSE06": 3.39, "DD-PBE0": 4.71, "HISS": 4.43, "HSE06, relaxed": 3.41}, "calculated_static_permittivity_in_the_correction": 11.0, "charges": [{"charge": "+1", "starting_structures": "56, of which 11 went to another place or bonding", "hydrogen_is": "a hydroxyl", "hydrogen": [{"nearest_O_Å": 1.007, "next_O_Å": 1.55, "between_those_O_Å": 2.56, "nearest_O's_metals": "Ga at 1.86 Å (4 O), Ga at 2.04 Å (5 O)", "Bader_charge_e": 0.63}], "from_the_chosen_site_Å": 2.59, "film's_change": {"furthest_move": "O by 0.55 Å", "move_over_0.5_Å": "1 O, 1 Zn and 1 Ga", "bonds_broken": "1 Ga–O and 2 Zn–O", "bonds_made": "1 Ga–O"}, "atoms_within_3.5_Å_xyz": "H 0.00 0.00 0.00; O -0.47 -0.89 -0.01; O 0.81 1.32 -0.17; Ga -2.13 -0.48 -0.75; Ga 2.08 0.48 -1.26; Zn -0.40 0.60 2.45; Ga 0.78 -2.38 -0.65; O 1.34 -1.10 -1.97; O -2.44 0.68 0.72; O 1.23 -0.32 2.77; Zn 2.54 -0.91 1.46; Ga 0.41 3.04 0.08; O 1.66 -2.58 0.95; O 3.35 0.20 0.06", "H's_wavenumbers_cm⁻¹": [2851, 1288, 1022], "formation_energy_eV": {"r²SCAN": -0.04, "HSE06": 0.13, "DD-PBE0": 0.59, "HISS": 0.3, "HSE06, relaxed": 0.15}, "of_which_the_images'_correction_in_r²SCAN_eV": 0.13, "to_add_for_a_free_energy_eV": {"for its H, against 0.05 bar of H₂": {"100 °C": 0.44}}}, {"charge": "0", "searched_without": "any start from the hydroxyl beside trapped electrons, which with one electron may be a form too, and the lowest", "starting_structures": "2, of which 2 gave electrons to the conduction band", "no_form": "r²SCAN found none here, and the hybrids weren't tried."}, {"charge": "−1", "searched_as": "H⁻ on metal", "starting_structures": "45, of which 10 went to another place or bonding and 4 gave electrons to the conduction band", "hydrogen_is": "H on metal", "hydrogen": [{"nearest_O_Å": 2.466, "its_metals": "Ga at 1.60 Å (4 O), Zn at 2.05 Å (5 O)", "Bader_charge_e": -0.42}], "from_the_chosen_site_Å": 3.3, "film's_change": {"furthest_move": "O by 1.75 Å", "move_over_0.5_Å": "3 O", "bonds_broken": "2 Ga–O and 1 Zn–O", "bonds_made": "3 Ga–O"}, "atoms_within_3.5_Å_xyz": "H 0.00 0.00 0.00; Ga -0.31 1.20 -1.01; Zn -1.12 -1.26 1.16; O -1.11 0.51 2.14; O 0.15 0.19 -2.58; O -2.10 1.69 -0.37; O 2.14 -1.47 -0.86; O 0.74 2.71 -0.10; O -1.06 -2.65 -0.71; O 0.35 -2.34 1.87; Ga 1.28 -1.26 -2.47; Zn 3.05 0.12 -0.30; Zn 1.62 -2.75 0.49; O -3.11 -1.03 -0.12; O 2.84 1.07 1.40; Zn -2.07 2.11 1.62", "H's_wavenumbers_cm⁻¹": [1736, 849, 601], "highest_filled_Kohn–Sham_level_with_over_8%_on_H,_where_near_or_over_the_valence_edge_eV": {"r²SCAN": -1.83, "HSE06": -2.85, "DD-PBE0": -4.11, "HISS": -3.72, "HSE06, relaxed": -2.87}, "formation_energy_eV": {"r²SCAN": 0.35, "HSE06": 0.12, "DD-PBE0": -0.46, "HISS": -0.32, "HSE06, relaxed": 0.1}, "of_which_the_images'_correction_in_r²SCAN_eV": 0.12, "to_add_for_a_free_energy_eV": {"for its H, against 0.05 bar of H₂": {"100 °C": 0.31}}}, {"charge": "−1", "searched_as": "a hydroxyl beside two trapped electrons", "starting_structures": "87, of which 3 gave electrons to the conduction band, 26 went to another place or bonding and 5 trapped their charge elsewhere in the film", "hydrogen_is": "a hydroxyl", "hydrogen": [{"nearest_O_Å": 0.968, "next_O_Å": 2.27, "between_those_O_Å": 2.72, "nearest_O's_metals": "Ga at 1.93 Å (5 O), Ga at 2.11 Å (4 O)", "Bader_charge_e": 0.58}], "trapped_electrons": {"of_the_highest_filled_level": "Ga with 3 O has 24% (and gains 0.74 e), Ga with 4 O has 17% (and gains 0.42 e)", "closest_of_those_metals": "Ga–Ga at 2.61 Å, against 3.13 in the perfect film"}, "from_the_chosen_site_Å": 3.15, "film's_change": {"furthest_move": "O by 2.27 Å", "move_over_0.5_Å": "2 O and 2 Zn", "bonds_broken": "1 Ga–O and 2 Zn–O", "bonds_made": "1 Ga–O"}, "atoms_within_3.5_Å_xyz": "H 0.00 0.00 0.00; O -0.94 -0.19 -0.11; O 0.74 0.94 -1.93; Ga -1.18 -1.46 -1.56; O 2.15 1.29 0.60; Ga -2.16 1.47 0.32; Zn 1.02 2.48 -0.49; O -0.88 -1.47 2.47; O -0.61 -2.94 -0.33; O -1.29 2.48 -1.17; Ga -0.93 1.27 -2.59; O 2.71 -1.00 -1.18; Ga 1.66 -0.53 -2.69; Zn 2.44 -2.05 0.42; O 0.12 -1.54 -2.92; O -2.19 -0.10 -2.54; Ga -1.42 -2.84 1.31", "H's_wavenumbers_cm⁻¹": [3697, 1028, 476], "trapped_electrons'_Kohn–Sham_level_eV": {"r²SCAN": -1.68, "HSE06": -2.46, "DD-PBE0": -3.63, "HISS": -3.15, "HSE06, relaxed": -2.45}, "formation_energy_eV": {"r²SCAN": 0.5, "HSE06": 0.27, "DD-PBE0": -0.26, "HISS": -0.08, "HSE06, relaxed": 0.26}, "of_which_the_images'_correction_in_r²SCAN_eV": 0.1, "to_add_for_a_free_energy_eV": {"for its H, against 0.05 bar of H₂": {"100 °C": 0.44}}, "relaxed_at_+1,_in_r²SCAN_at_the_lower_cutoff": {"over_the_form_given_at_+1_eV": 1.41, "film's_furthest_atom_from_its_first_place_Å": 2.0}}], "level_(+1/−1)_from_the_conduction_edge_eV": {"r²SCAN": 0.2, "HSE06": 0.0, "DD-PBE0": -0.53, "HISS": -0.31, "HSE06, relaxed": -0.03}, "that_level_with_each_form_at_−1_eV": {"searched as H⁻ on metal": {"r²SCAN": 0.2, "HSE06": 0.0, "DD-PBE0": -0.53, "HISS": -0.31, "HSE06, relaxed": -0.03}, "searched as a hydroxyl beside two trapped electrons": {"r²SCAN": 0.27, "HSE06": 0.07, "DD-PBE0": -0.43, "HISS": -0.19, "HSE06, relaxed": 0.05}}, "stable_charge_at_the_conduction_edge,_before_any_hop": {"r²SCAN": "+1", "HSE06": "−1", "DD-PBE0": "−1", "HISS": "−1", "HSE06, relaxed": "−1"}, "those_methods_agree_on_it": false, "notes": ["In the first form at −1, the film doesn't go back once the defect is undone, but in r²SCAN stays 0.34 eV over where it began.", "In the second form at −1, the film doesn't go back once the defect is undone, but in r²SCAN stays 1.91 eV over where it began."], "note_on_the_runs": "A run of rough relaxations has up to four, with the time of all and the steps of the longest.", "run_times": ["rough r²SCAN relaxations of a search, in our DFT code, 30 runs (174 to 175 atoms): 95 to 2,907 s each on 4 vCPUs (AMD EPYC, Intel Xeon).", "relaxations with a learned potential, and not DFT, 2 runs (175 atoms): 8 to 9 s each on one shared H100.", "r²SCAN relaxation and single point, in our DFT code, 3 runs (174 to 175 atoms): 148 to 443 s each on 8 vCPUs (AMD EPYC, AMD EPYC 9755).", "single points in HSE06, DD-PBE0, HISS, with the search for lower states, in our DFT code, 4 runs (174 to 175 atoms): 37 to 44 s each on one H100.", "HSE06 relaxation and single point, in our DFT code, 4 runs (174 to 175 atoms): 21 to 34 s each on one H100.", "r²SCAN force constants by finite differences, in our DFT code, 3 runs (175 atoms): 398 to 756 s each on 8 vCPUs (AMD EPYC 9755).", "r²SCAN relaxation and single point, in our DFT code, 4 runs (174 to 175 atoms): 12 to 20 s each on one H100.", "rough r²SCAN relaxations of a search, in our DFT code, 20 runs (175 atoms): 140 to 1,148 s each on 8 vCPUs (AMD EPYC, AMD EPYC 9755, Intel Xeon).", "the molecule H₂ in each method, in our DFT code (2 atoms): 41 s on one H200.", "rough r²SCAN relaxations of a search, in our DFT code, 6 runs (174 to 175 atoms): 11 to 26 s each on one H100.", "single points in r²SCAN, HSE06, DD-PBE0, HISS, with the search for lower states, in our DFT code (174 atoms): 126 s on one H100.", "single points in HSE06, with the search for lower states, in our DFT code (174 atoms): 47 s on one H100."]}